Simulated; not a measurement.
{"formula": "IrIn8Bi2", "space_group": "P-1", "property": "relaxed structure and formation energy", "method": {"name": "r²SCAN", "program": "dft", "known_error": "On alloys and other crystals with few anions or none in our tests, it missed measured formation enthalpies by 0.05 eV per atom and volumes by 1.5% on average. Its competing phases and elements may have used any of our builds. Put on one zero, their energies agreed within 0.13 meV per atom in nine of ten, but about one magnetic run in fifty ended in another state."}, "notes": ["A learned potential took the relaxation's first steps, and DFT finished it. No distortion of lower symmetry was looked for, except any that an order of spins or orbitals brings, so the crystal may be unstable against one.", "The hull is built from a list of measured and predicted phases of these elements, in the same method. Most of those were relaxed by a learned potential and then loosely by DFT, which in a few left the potential's cell as it was.", "In our tests the cohesive energies of 22 transition metals missed by 0.4 eV per atom on average, and a compound carries its elements' errors in proportion.", "Without spin–orbit coupling, which lowers free atoms of Tl, Pb, Bi and Po, the cohesive energy is too high.", "The states at the Fermi level are averaged over about 0.1 eV.", "A label such as In1 counts that element's sites, in the structure's order.", "The formation energy is relative to fcc Ir, tetragonal In and rhombohedral Bi.", "Our list of phases has no other structure of this formula, so none was compared."], "values": {"formation_energy_eV_per_atom": -0.068, "energy_above_hull_meV_per_atom": 72, "cohesive_energy_eV_per_atom": 2.87, "band_gap_eV": 0.0, "states_at_fermi_level_per_eV_per_atom": 0.36, "unenhanced_sommerfeld_coefficient_mJ_per_K2_per_mol_of_atoms": 0.85, "density_g_per_cm3": 8.47, "volume_Å3_per_atom": 27.26, "magnetic_order": "none", "formation_energy_with_spin_orbit_eV_per_atom": -0.064, "band_gap_with_spin_orbit_eV": 0.0, "states_at_fermi_level_with_spin_orbit_per_eV_per_atom": 0.37, "dimensions_of_bonding": 3, "is_polar": false, "nearest_neighbours_Å": {"Ir–In": 2.72, "In–Bi": 3.15}, "neighbours": {"Ir": "8 In at 2.72 to 2.81 Å [cube]", "In1": "1 Ir at 2.81 Å, 5 In at 3.04 to 3.26 Å and 2 Bi at 3.20 and 3.37 Å", "In2": "1 Ir at 2.72 Å, 6 In at 3.05 to 3.26 Å and 2 Bi at 3.24 and 3.29 Å", "In3": "1 Ir at 2.73 Å, 6 In at 3.05 to 3.39 Å and 2 Bi at 3.15 and 3.30 Å", "In4": "1 Ir at 2.74 Å, 6 In at 2.90 to 3.39 Å and 2 Bi at 3.67 and 3.74 Å", "Bi": "8 In at 3.15 to 3.74 Å and 1 Bi at 3.60 Å"}, "lowest_mixture_of_other_formulas": [{"formula": "Ir2In9", "space_group": "P2_1/c", "share_of_atoms": 0.5, "formation_energy_eV_per_atom": -0.212, "structure_is_by_analogy": true}, {"formula": "InBi", "space_group": "F-43m", "share_of_atoms": 0.364, "formation_energy_eV_per_atom": -0.087, "structure_is_from": "the Materials Project"}, {"formula": "In", "space_group": "Cmce", "share_of_atoms": 0.136, "formation_energy_eV_per_atom": -0.019, "lies_below_the_elements_reference": true, "structure_is_by_analogy": true}], "energy_above_that_mixture_meV_per_atom": 72}, "structure": {"cell": {"a": 6.098, "b": 7.271, "c": 7.55, "alpha": 77.49, "beta": 66.84, "gamma": 88.45}, "sites": [["Ir", "1a", 0, 0, 0], ["In", "2i", 0.0567, 0.8625, 0.356], ["In", "2i", 0.183, 0.6546, 0.9889], ["In", "2i", 0.2958, 0.2398, 0.0509], ["In", "2i", 0.4366, 0.0502, 0.6888], ["Bi", "2i", 0.346, 0.4604, 0.3503]], "relaxed_in": "r²SCAN", "before_relaxation": {"source": "a calculated one from the Alexandria database", "space_group": "P-1", "cell": {"a": 6.15, "b": 7.314, "c": 7.588, "alpha": 77.29, "beta": 67.24, "gamma": 87.96}, "sites": [["Ir", "1a", 0, 0, 0], ["In", "2i", 0.0529, 0.8572, 0.3611], ["In", "2i", 0.1877, 0.6556, 0.9849], ["In", "2i", 0.2951, 0.2362, 0.0573], ["In", "2i", 0.436, 0.0559, 0.6872], ["Bi", "2i", 0.353, 0.4639, 0.3583]]}}, "notes_on_the_results": {"notes": ["The values with spin–orbit coupling rest on a further run, with no atom moved. All the others leave it out. The coupling's change in the states at the Fermi level is only rough, above all near a band's edge, since its tetrahedra aren't corrected for the bands' curvature.", "The InBi in the mixture lies 63 meV per atom below a measured form, which is in space group P4/nmm (COD 9008957).", "No moments survive from a start with parallel spins."]}, "run_times": {"relaxation_and_ground_state": ["The learned potential PET-MAD, first guess at the structure, which DFT may not use (11 atoms): 11 s on 4 vCPUs (AMD EPYC).", "r²SCAN single point (11 atoms, 36 k-points, spin-polarised): 19 s on 4 vCPUs (AMD EPYC).", "r²SCAN single point, 3 runs (11 atoms): from 9 s (112 k-points, light settings) to 21 s (336 k-points) on 16 vCPUs (AMD EPYC), summing to 43 s.", "r²SCAN relaxation (11 atoms, 150 k-points, 6 steps): 21 s on 16 vCPUs (AMD EPYC).", "r²SCAN single point with band energies (11 atoms, 175 k-points, bands at 454 k-points): 36 s on 16 vCPUs (AMD EPYC).", "r²SCAN single point with density of states (11 atoms, 64 k-points, 512-point k-mesh for the density of states): 21 s on 16 vCPUs (AMD EPYC).", "r²SCAN+SOC single point with density of states (11 atoms, 64 k-points, 512-point k-mesh for the density of states): 80 s on 16 vCPUs (AMD EPYC).", "Together these used 56 vCPU-minutes."]}}